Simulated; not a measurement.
{"formula": "GaAl3O6", "space_group": "R-3", "property": "effective masses", "method": {"name": "r²SCAN without spin–orbit coupling or phonons, as the bare bands' conductivity masses, averaged over each edge's carriers at 300 K", "program": "The DFT code and BoltzTraP2 26.3.1", "known_error": "We have no test on bands as narrow as its holes', whose masses depend strongly on the functional, and whose real carriers often hop as small polarons, while in our tests the electrons' masses of 12 semiconductors were 8% off HSE06's."}, "notes": ["A carrier's mass is the harmonic mean over directions.", "The distance to the next band is the least at one k-point, among the states within 0.1 eV of the edge.", "Coordinates of k are in the reciprocal axes of the conventional cell.", "The remaining notes are on the crystal's structure and ground state.", "The gap in r²SCAN is typically 20 to 30% too narrow, by our tests."], "values": {"electron_mass_mₑ": 0.4, "electron_masses_by_direction_mₑ": {"in the ab plane": 0.39, "along c": 0.41}, "electron_density_of_states_mass_mₑ": 0.39, "effective_density_of_conduction_states_at_300_K_per_cm3": 6.2e+18, "conduction_bottom_at": "Γ", "distance_to_the_next_conduction_band_eV": 1.78, "hole_mass_mₑ": 3.2, "hole_masses_by_direction_mₑ": {"in the ab plane": 3.2, "along c": 3.2}, "hole_density_of_states_mass_mₑ": 9.6, "effective_density_of_valence_states_at_300_K_per_cm3": 7.5e+20, "valence_top_at": "near k = (0.13, 0.15, 0.17)", "distance_to_the_next_valence_band_eV": 0.0}, "structure": {"cell": {"a": 4.816, "c": 26.233}, "sites": [["Ga", "6c", 0, 0, 0.0722], ["Al", "6c", 0, 0, 0.1751], ["Al", "6c", 0, 0, 0.3246], ["Al", "6c", 0, 0, 0.4272], ["O", "18f", 0.0011, 0.3114, 0.1259], ["O", "18f", 0.0115, 0.7051, 0.3746]], "relaxed_in": "r²SCAN", "starting_structure": "an ordered model of a disordered alloy, made by putting other elements into a structure from the Materials Project or the Crystallography Open Database and relaxing it with the learned potential PET-OMat"}, "ground_state": {"method": "r²SCAN", "program": "dft", "energy_above_hull_meV_per_atom": 13, "magnetic_order": "none"}, "run_times": {"this_property": ["r²SCAN single point with band energies, 5 runs (20 atoms, 50 k-points): from 6 s (bands at 58 k-points) to 14 s (bands at 320 k-points) on 16 vCPUs (AMD EPYC), summing to 53 s.", "r²SCAN single point with band energies (20 atoms, 50 k-points, bands at 1 k-point): 6 s on 4 vCPUs (AMD EPYC).", "BoltzTraP2, band interpolation and Boltzmann transport (20 atoms, 8 bands, 577 irreducible k-points): 9 s on 4 vCPUs (Intel Xeon).", "Together these used 15 vCPU-minutes."]}}